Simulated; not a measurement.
{"material": "Pd₅B₂ on 4H-SiC(000-1)", "family": "contacts to silicon carbide", "design": {"semiconductor": "4H-SiC", "face": "(000-1)", "contact": "Pd5B2"}, "name": "Pd₅B₂ on 4H-SiC(000-1)", "semiconductor": "4H-SiC", "semiconductor_face": "(000-1)", "contact": "Pd5B2", "contact_structure": "relaxed from COD 1525620", "contact_space_group": "C2/c", "spin": "none, so any magnetic order is left out", "terminating_element": null, "segregated_element": null, "method": "Periodic cells of alternating semiconductor and contact, each with two interfaces and its own orientation of the contact, which takes the strain. The learned potential PET-MAD chose each cell's endings and arrangement. Our DFT code then relaxed all but the semiconductor's middle in r²SCAN (PAW, 480 eV). A barrier joins r²SCAN's Fermi level to the bulk's HSE06 band edges through the electrostatic potential in that middle, with spin–orbit coupling in the valence edge. It is the named face's, and the interface energy is the mean of that face's and the opposite one's. The interface energy is against the bulk semiconductor and the strained contact, whose strain energy is the learned potential's, at the chemical potentials given, which are in the middle of any range that is left free, and against the pure element for any added atoms. That with no reservoir has each cell at the potentials that favour it least, of those that the two crystals allow. A relaxation has settled once its forces are under 0.12 eV/Å and the next step promises under 0.03 eV, or once they are under 0.35 eV/Å and two steps have gained under 0.03 eV.", "check_against_measurements": {"summary": "This method failed its comparison with measurements on such contacts. Against 8 published barriers of cleanly laid or reacted contacts on bare 6H-SiC, it was 0.39 eV off (root mean square), and 0.18 eV too high on average. Seven more, on oxygen-covered 3C-SiC, were 0.71 eV too low. Over all 15, the difference between two contacts was 0.51 eV off, which is worse than the 0.41 eV of predicting none, and had the right sign in only 12 of 23 pairs that differ by 0.2 eV or more. Most compounds, and interface energies, are unchecked. The calculated gaps are 0.11 to 0.14 eV under the measured ones in Hara's thesis (Kyoto University). So these values are this method's, and aren't known to be a real contact's.", "properties": {}}, "notes": ["on this polar face the barrier is rough, as the potential's slope in the semiconductor's middle is followed in a straight line to the face", "every interface is clean and at 0 K; the search lets the outer 3 to 4 Å of each crystal mix, which for a reactive metal can take up most or all of the contact, as that may be only 11 Å thick", "the search is short and can miss the lowest arrangement, and the barriers have no image lowering or band bending", "the k-mesh is shifted to leave out the zone's centre, so states at a band's very edge aren't sampled; a negative barrier means that the Fermi level lies in the band, and its size is rough", "VASP supplied the band edges' small steps from the k-mesh to the true extrema, and the spin–orbit shift", "the search could add or remove outer atoms, so the element that meets the contact needn't be the one that usually ends this face"], "electron_barrier_eV": 1.46, "hole_barrier_eV": 1.68, "hse06_band_gap_eV": 3.14, "interface_energy_J_per_m2": 1.25, "interface_energy_with_no_reservoir_J_per_m2": 1.79, "values_are": "means over the cells", "cells_without_a_result": 0, "barrier_standard_error_eV": 0.27, "barrier_standard_error_is": "from these cells' scatter", "chemical_potentials_against_the_elements_eV": {"Si": -0.36, "C": -0.36, "Pd": -0.19, "B": -0.47}, "cells": [{"contact_face": "(110)", "contact_strains_percent": [1.1, -2.9], "area_angstrom2": 73.7, "formula": "C81B19Pd57Si89", "electron_barrier_eV": 1.73, "hole_barrier_eV": 1.4, "interface_energy_J_per_m2": 1.32, "rough_electron_barrier_at_the_opposite_face_eV": 1.38, "k_mesh": [4, 4, 1], "largest_force_eV_per_angstrom": 0.093, "relaxation_settled": true, "thickest_mixed_layer_angstrom": 0.7, "contact_atoms": 76, "contact_atoms_over_3.6_angstrom_from_the_semiconductors": 48, "structure_from_the_learned_potential": {"lattice_angstrom": [[6.152, 5.327, 0.0], [-4.614, 7.991, 0.0], [-2.414, -0.281, 37.776]], "species": ["Pd", "B", "Pd", "B", "Pd", "Pd", "Pd", "Pd", "B", "Pd", "Pd", "B", "Pd", "B", "Pd", "Pd", "Si", "Pd", "Pd", "Pd", "Pd", "Pd", "Pd", "Si", "Si", "Si", "Si", "Si", "Si", "Si", "Si", "Si", "C", "C", "C", "C", "C", "C", "C", "C", "C", "Si", "Si", "Si", "Si", "Si", "Si", "Si", "Si", "Si", "C", "C", "C", "C", "C", "C", "C", "C", "C", "Si", "Si", "Si", "Si", "Si", "Si", "Si", "Si", "Si", "C", "C", "C", "C", "C", "C", "C", "C", "C", "Si", "Si", "Si", "Si", "Si", "Si", "Si", "Si", "Si", "C", "C", "C", "C", "C", "C", "C", "C", "C", "Si", "Si", "Si", "Si", "Si", "Si", "Si", "Si", "Si", "C", "C", "C", "C", "C", "C", "C", "C", "C", "Si", "Si", "Si", "Si", "Si", "Si", "Si", "Si", "Si", "C", "C", "C", "C", "C", "C", "C", "C", "C", "Si", "Si", "Si", "Si", "Si", "Si", "Si", "Si", "Si", "C", "C", "C", "C", "C", "C", "C", "C", "C", "Si", "Si", "Si", "Si", "Si", "Si", "Si", "Si", "Si", "C", "C", "C", "C", "C", "C", "C", "C", "C", "Si", "Si", "Si", "Si", "Si", "Si", "Si", "Si", "Si", "C", "C", "C", "C", "C", "C", "C", "C", "C", "Si", "Si", "Si", "Si", "Si", "Si", "Pd", "Si", "Pd", "Pd", "Pd", "Pd", "Pd", "Pd", "B", "B", "Pd", "Pd", "Pd", "Pd", "Pd", "Pd", "B", "Pd", "B", "Pd", "Pd", "Pd", "Pd", "B", "B", "Pd", "Pd", "Pd", "Pd", "B", "B", "Pd", "Pd", "Pd", "Pd", "Pd", "Pd", "B", "B", "Pd", "Pd", "Pd", "Pd", "B", "B", "Pd", "Pd", "Pd", "Pd", "Pd", "Pd", "B", "B", "Pd", "Pd"], "cartesian_positions_angstrom": [[3.632, 5.776, -15.347], [2.547, 11.14, -15.312], [-1.778, 7.012, -15.279], [1.804, 4.503, -15.202], [2.078, 9.007, -14.831], [1.292, 2.317, -14.674], [-0.657, 9.361, -14.662], [-1.354, 2.783, -14.658], [5.611, 6.134, -14.278], [0.7, 11.766, -14.296], [0.085, 5.151, -14.209], [0.234, 7.457, -14.212], [2.578, 4.295, -13.057], [-0.579, 10.861, -13.021], [-2.984, 5.44, -12.891], [-3.835, 7.998, -12.83], [3.506, 8.529, -12.81], [1.784, 6.94, -12.741], [-0.916, 7.047, -12.439], [4.448, 6.316, -12.428], [0.817, 9.46, -12.36], [-2.001, 9.655, -12.208], [-0.106, 3.484, -12.12], [3.058, 10.664, -10.495], [3.077, 5.324, -10.509], [-4.598, 8.003, -10.475], [-0.02, 5.378, -10.485], [1.516, 8.006, -10.412], [0.004, 10.598, -10.38], [-1.534, 8.039, -10.331], [1.57, 2.674, -10.344], [4.599, 7.972, -10.342], [1.53, 11.554, -9.819], [1.536, 6.207, -9.823], [-1.561, 6.22, -9.795], [3.102, 3.574, -9.776], [0.002, 3.576, -9.78], [4.616, 6.2, -9.769], [3.07, 8.89, -9.785], [-3.099, 8.89, -9.722], [0.003, 8.863, -9.658], [1.541, 11.549, -7.898], [1.535, 6.211, -7.901], [-1.54, 6.216, -7.88], [3.071, 8.885, -7.881], [3.089, 3.559, -7.871], [4.612, 6.209, -7.869], [-0.0, 3.562, -7.867], [-3.083, 8.884, -7.839], [0.004, 8.876, -7.807], [3.07, 7.102, -7.271], [1.541, 4.441, -7.268], [-3.077, 7.102, -7.257], [-1.539, 4.442, -7.264], [-0.009, 1.786, -7.253], [4.623, 4.441, -7.253], [0.002, 7.088, -7.248], [1.547, 9.779, -7.246], [-1.542, 9.776, -7.236], [4.619, 4.44, -5.352], [-0.005, 1.78, -5.35], [1.54, 4.443, -5.357], [1.544, 9.774, -5.349], [-3.076, 7.103, -5.353], [-1.539, 9.773, -5.343], [3.072, 7.104, -5.361], [-1.538, 4.441, -5.355], [0.0, 7.096, -5.35], [1.54, 11.545, -4.719], [-3.079, 8.881, -4.724], [3.077, 3.557, -4.723], [3.078, 8.879, -4.726], [-1.54, 6.214, -4.722], [0.002, 8.878, -4.726], [4.611, 6.217, -4.726], [0.001, 3.555, -4.726], [1.539, 6.215, -4.724], [1.538, 11.543, -2.832], [-3.076, 8.879, -2.832], [3.076, 3.552, -2.832], [3.076, 8.879, -2.832], [-1.538, 6.215, -2.832], [0.0, 8.879, -2.832], [4.614, 6.215, -2.832], [0.0, 3.552, -2.832], [1.538, 6.215, -2.832], [-3.076, 5.327, -2.209], [-1.538, 7.991, -2.209], [0.0, 10.655, -2.209], [-1.538, 2.664, -2.209], [0.0, 5.327, -2.209], [1.538, 7.991, -2.209], [0.0, 0.0, -2.209], [1.538, 2.664, -2.209], [3.076, 5.327, -2.209], [-3.076, 5.327, -0.315], [-1.538, 7.991, -0.315], [0.0, 10.655, -0.315], [-1.538, 2.664, -0.315], [0.0, 5.327, -0.315], [1.538, 7.991, -0.315], [0.0, 0.0, -0.315], [1.538, 2.664, -0.315], [3.076, 5.327, -0.315], [1.538, 11.543, 0.315], [-3.076, 8.879, 0.315], [3.076, 3.552, 0.315], [3.076, 8.879, 0.315], [-1.538, 6.215, 0.315], [0.0, 8.879, 0.315], [4.614, 6.215, 0.315], [0.0, 3.552, 0.315], [1.538, 6.215, 0.315], [1.538, 11.543, 2.203], [-3.076, 8.879, 2.203], [3.076, 3.552, 2.203], [3.076, 8.879, 2.203], [-1.538, 6.215, 2.203], [0.0, 8.879, 2.203], [4.614, 6.215, 2.203], [0.0, 3.552, 2.203], [1.538, 6.215, 2.203], [4.614, 4.44, 2.826], [0.0, 1.776, 2.826], [1.538, 4.44, 2.826], [1.538, 9.767, 2.826], [-3.076, 7.103, 2.826], [-1.538, 9.767, 2.826], [3.076, 7.103, 2.826], [-1.538, 4.44, 2.826], [0.0, 7.103, 2.826], [4.616, 4.442, 4.722], [-0.005, 1.779, 4.724], [1.536, 4.438, 4.728], [1.541, 9.764, 4.719], [-3.072, 7.102, 4.718], [-1.534, 9.77, 4.719], [3.07, 7.101, 4.726], [-1.54, 4.439, 4.722], [0.002, 7.1, 4.727], [1.542, 11.539, 5.343], [-3.075, 8.882, 5.333], [3.08, 3.558, 5.355], [3.078, 8.876, 5.358], [-1.535, 6.21, 5.357], [0.005, 8.879, 5.347], [4.604, 6.219, 5.361], [-0.008, 3.555, 5.363], [1.536, 6.207, 5.372], [-3.074, 8.881, 7.212], [1.538, 11.534, 7.226], [0.009, 8.874, 7.236], [3.08, 8.867, 7.25], [3.082, 3.559, 7.247], [-1.534, 6.211, 7.25], [4.598, 6.219, 7.255], [-0.012, 3.559, 7.257], [1.538, 6.202, 7.273], [6.143, 5.326, 7.804], [-1.536, 7.99, 7.826], [1.533, 2.674, 7.825], [0.004, 10.653, 7.857], [1.55, 7.977, 7.867], [3.078, 10.641, 7.869], [-1.54, 2.664, 7.92], [-0.005, 5.326, 7.926], [3.074, 5.324, 7.931], [0.009, 0.02, 9.67], [1.523, 2.654, 9.699], [-1.526, 8.032, 9.721], [1.527, 7.981, 9.76], [3.079, 10.649, 9.763], [0.019, 10.627, 9.763], [4.609, 7.99, 9.842], [-0.012, 5.331, 9.855], [3.074, 5.311, 9.861], [-3.086, 8.89, 10.23], [0.02, 8.867, 10.317], [1.55, 11.57, 10.311], [3.072, 3.494, 10.37], [-1.568, 6.26, 10.387], [4.642, 6.197, 10.424], [0.015, 3.536, 10.447], [3.059, 8.879, 10.463], [1.53, 6.216, 10.486], [1.784, 11.983, 12.105], [-1.874, 6.673, 12.209], [2.863, 3.084, 12.193], [5.06, 6.119, 12.288], [2.59, 8.77, 12.32], [0.34, 3.257, 12.326], [-3.227, 8.909, 12.357], [1.367, 6.463, 12.404], [0.174, 8.686, 12.46], [-0.662, 5.171, 13.477], [4.598, 3.955, 13.512], [3.436, 6.924, 13.725], [2.712, 10.642, 13.781], [1.921, 4.534, 13.8], [-1.305, 9.868, 13.884], [4.005, 9.01, 14.165], [-1.64, 7.781, 14.308], [-0.381, 2.738, 14.723], [-4.344, 8.069, 14.885], [0.954, 6.945, 14.892], [0.429, 9.678, 15.055], [2.205, 2.058, 15.692], [2.64, 6.038, 15.821], [2.963, 8.632, 15.93], [-2.769, 7.293, 16.026], [3.768, 4.267, 16.059], [-1.599, 5.51, 16.064], [1.869, 11.274, 16.684], [1.014, 4.576, 16.477], [1.069, 9.086, 17.022], [0.324, 2.501, 16.843], [4.582, 6.64, 16.917], [-0.858, 7.945, 17.033], [1.684, 6.941, 17.615], [-3.652, 8.422, 17.632], [5.146, 4.551, 17.722], [-0.256, 5.805, 17.724], [-0.284, 10.368, 18.077], [-1.022, 3.666, 18.092], [1.617, 2.846, 18.609], [2.396, 9.365, 18.663], [3.334, 5.009, 18.8], [-2.111, 6.258, 18.81], [3.585, 7.593, 18.698], [-1.83, 9.071, 18.801], [0.507, 5.332, 19.681], [1.287, 11.977, 19.679], [5.325, 6.77, 19.725], [-0.092, 8.094, 19.701], [2.257, 4.392, 20.533], [-3.095, 5.729, 20.607], [2.555, 7.048, 20.469], [-2.885, 8.377, 20.471], [-1.903, 3.944, 20.885], [-1.169, 10.614, 20.793], [1.514, 9.72, 21.273], [0.718, 3.081, 21.329], [0.763, 7.516, 21.562], [-0.056, 0.89, 21.647], [4.148, 5.134, 21.747], [-1.285, 6.499, 21.73]]}, "structure_relaxed_in_r2scan": {"lattice_angstrom": [[6.152, 5.327, 0.0], [-4.614, 7.991, 0.0], [-2.484, -0.203, 37.745]], "species": ["Pd", "B", "Pd", "B", "Pd", "Pd", "Pd", "Pd", "B", "Pd", "Pd", "B", "Pd", "B", "Pd", "Pd", "Si", "Pd", "Pd", "Pd", "Pd", "Pd", "Pd", "Si", "Si", "Si", "Si", "Si", "Si", "Si", "Si", "Si", "C", "C", "C", "C", "C", "C", "C", "C", "C", "Si", "Si", "Si", "Si", "Si", "Si", "Si", "Si", "Si", "C", "C", "C", "C", "C", "C", "C", "C", "C", "Si", "Si", "Si", "Si", "Si", "Si", "Si", "Si", "Si", "C", "C", "C", "C", "C", "C", "C", "C", "C", "Si", "Si", "Si", "Si", "Si", "Si", "Si", "Si", "Si", "C", "C", "C", "C", "C", "C", "C", "C", "C", "Si", "Si", "Si", "Si", "Si", "Si", "Si", "Si", "Si", "C", "C", "C", "C", "C", "C", "C", "C", "C", "Si", "Si", "Si", "Si", "Si", "Si", "Si", "Si", "Si", "C", "C", "C", "C", "C", "C", "C", "C", "C", "Si", "Si", "Si", "Si", "Si", "Si", "Si", "Si", "Si", "C", "C", "C", "C", "C", "C", "C", "C", "C", "Si", "Si", "Si", "Si", "Si", "Si", "Si", "Si", "Si", "C", "C", "C", "C", "C", "C", "C", "C", "C", "Si", "Si", "Si", "Si", "Si", "Si", "Si", "Si", "Si", "C", "C", "C", "C", "C", "C", "C", "C", "C", "Si", "Si", "Si", "Si", "Si", "Si", "Pd", "Si", "Pd", "Pd", "Pd", "Pd", "Pd", "Pd", "B", "B", "Pd", "Pd", "Pd", "Pd", "Pd", "Pd", "B", "Pd", "B", "Pd", "Pd", "Pd", "Pd", "B", "B", "Pd", "Pd", "Pd", "Pd", "B", "B", "Pd", "Pd", "Pd", "Pd", "Pd", "Pd", "B", "B", "Pd", "Pd", "Pd", "Pd", "B", "B", "Pd", "Pd", "Pd", "Pd", "Pd", "Pd", "B", "B", "Pd", "Pd"], "cartesian_positions_angstrom": [[3.709, 5.677, -15.366], [2.569, 11.068, -15.237], [-1.718, 6.944, -15.305], [1.862, 4.411, -15.192], [2.081, 8.916, -14.856], [1.3, 2.269, -14.689], [-0.662, 9.277, -14.592], [-1.352, 2.722, -14.595], [5.625, 6.074, -14.244], [0.677, 11.649, -14.232], [0.137, 5.067, -14.213], [0.261, 7.372, -14.209], [2.652, 4.226, -13.083], [-0.391, 10.932, -12.612], [-2.883, 5.36, -12.994], [-3.812, 7.909, -12.845], [3.431, 8.442, -12.765], [1.786, 6.782, -12.725], [-0.902, 7.01, -12.46], [4.497, 6.266, -12.422], [0.96, 9.344, -12.38], [-2.012, 9.635, -12.272], [-0.151, 3.542, -12.069], [3.057, 10.664, -10.529], [3.039, 5.335, -10.485], [-4.588, 8.005, -10.478], [-0.027, 5.406, -10.451], [1.496, 8.02, -10.404], [-0.021, 10.669, -10.437], [-1.556, 8.053, -10.368], [1.581, 2.668, -10.368], [4.575, 7.983, -10.317], [1.531, 11.562, -9.828], [1.521, 6.233, -9.782], [-1.575, 6.236, -9.787], [3.077, 3.595, -9.748], [-0.0, 3.58, -9.792], [4.607, 6.202, -9.782], [3.054, 8.897, -9.767], [-3.11, 8.897, -9.713], [-0.024, 8.906, -9.701], [1.538, 11.559, -7.913], [1.528, 6.227, -7.883], [-1.548, 6.232, -7.884], [3.064, 8.894, -7.878], [3.076, 3.575, -7.868], [4.606, 6.214, -7.876], [-0.004, 3.57, -7.875], [-3.088, 8.894, -7.842], [-0.008, 8.898, -7.84], [3.069, 7.111, -7.26], [1.53, 4.453, -7.254], [-3.084, 7.112, -7.25], [-1.542, 4.453, -7.263], [-0.017, 1.795, -7.253], [4.618, 4.448, -7.252], [-0.008, 7.112, -7.247], [1.536, 9.789, -7.25], [-1.549, 9.789, -7.234], [4.616, 4.445, -5.355], [-0.008, 1.786, -5.351], [1.534, 4.447, -5.353], [1.537, 9.779, -5.355], [-3.081, 7.107, -5.354], [-1.543, 9.777, -5.346], [3.071, 7.108, -5.358], [-1.541, 4.447, -5.357], [-0.004, 7.108, -5.353], [1.536, 11.549, -4.72], [-3.082, 8.885, -4.724], [3.074, 3.561, -4.722], [3.074, 8.884, -4.727], [-1.542, 6.22, -4.723], [-0.002, 8.886, -4.724], [4.61, 6.22, -4.725], [-0.004, 3.559, -4.724], [1.535, 6.221, -4.724], [1.538, 11.543, -2.832], [-3.076, 8.879, -2.832], [3.076, 3.552, -2.832], [3.076, 8.879, -2.832], [-1.538, 6.215, -2.832], [0.0, 8.879, -2.832], [4.614, 6.215, -2.832], [0.0, 3.552, -2.832], [1.538, 6.215, -2.832], [-3.076, 5.327, -2.209], [-1.538, 7.991, -2.209], [0.0, 10.655, -2.209], [-1.538, 2.664, -2.209], [0.0, 5.327, -2.209], [1.538, 7.991, -2.209], [0.0, 0.0, -2.209], [1.538, 2.664, -2.209], [3.076, 5.327, -2.209], [-3.076, 5.327, -0.315], [-1.538, 7.991, -0.315], [0.0, 10.655, -0.315], [-1.538, 2.664, -0.315], [0.0, 5.327, -0.315], [1.538, 7.991, -0.315], [0.0, 0.0, -0.315], [1.538, 2.664, -0.315], [3.076, 5.327, -0.315], [1.538, 11.543, 0.315], [-3.076, 8.879, 0.315], [3.076, 3.552, 0.315], [3.076, 8.879, 0.315], [-1.538, 6.215, 0.315], [0.0, 8.879, 0.315], [4.614, 6.215, 0.315], [0.0, 3.552, 0.315], [1.538, 6.215, 0.315], [1.538, 11.543, 2.203], [-3.076, 8.879, 2.203], [3.076, 3.552, 2.203], [3.076, 8.879, 2.203], [-1.538, 6.215, 2.203], [0.0, 8.879, 2.203], [4.614, 6.215, 2.203], [0.0, 3.552, 2.203], [1.538, 6.215, 2.203], [4.614, 4.44, 2.826], [0.0, 1.776, 2.826], [1.538, 4.44, 2.826], [1.538, 9.767, 2.826], [-3.076, 7.103, 2.826], [-1.538, 9.767, 2.826], [3.076, 7.103, 2.826], [-1.538, 4.44, 2.826], [0.0, 7.103, 2.826], [4.616, 4.442, 4.722], [-0.004, 1.778, 4.724], [1.538, 4.437, 4.726], [1.543, 9.764, 4.718], [-3.07, 7.101, 4.718], [-1.532, 9.77, 4.719], [3.071, 7.1, 4.725], [-1.538, 4.437, 4.72], [0.004, 7.099, 4.725], [1.544, 11.538, 5.34], [-3.073, 8.881, 5.332], [3.081, 3.557, 5.354], [3.08, 8.875, 5.355], [-1.533, 6.208, 5.354], [0.008, 8.878, 5.345], [4.605, 6.22, 5.358], [-0.006, 3.555, 5.361], [1.538, 6.206, 5.369], [-3.072, 8.881, 7.209], [1.539, 11.535, 7.223], [0.012, 8.876, 7.232], [3.084, 8.87, 7.247], [3.085, 3.56, 7.246], [-1.53, 6.209, 7.246], [4.6, 6.22, 7.252], [-0.007, 3.56, 7.256], [1.543, 6.203, 7.27], [6.145, 5.328, 7.801], [-1.533, 7.991, 7.818], [1.538, 2.671, 7.825], [0.007, 10.654, 7.852], [1.554, 7.978, 7.862], [3.081, 10.645, 7.863], [-1.536, 2.666, 7.91], [0.001, 5.327, 7.923], [3.078, 5.324, 7.927], [0.009, 0.017, 9.662], [1.531, 2.651, 9.699], [-1.525, 8.021, 9.705], [1.53, 7.983, 9.757], [3.076, 10.654, 9.755], [0.018, 10.633, 9.755], [4.614, 7.989, 9.833], [-0.004, 5.329, 9.854], [3.077, 5.314, 9.863], [-3.081, 8.88, 10.227], [0.016, 8.868, 10.306], [1.548, 11.573, 10.311], [3.076, 3.494, 10.373], [-1.567, 6.258, 10.383], [4.65, 6.199, 10.418], [0.024, 3.53, 10.447], [3.059, 8.883, 10.454], [1.533, 6.225, 10.489], [1.774, 11.977, 12.099], [-1.821, 6.692, 12.196], [2.879, 3.113, 12.19], [5.088, 6.171, 12.276], [2.58, 8.794, 12.299], [0.344, 3.218, 12.322], [-3.178, 8.889, 12.349], [1.339, 6.482, 12.4], [0.116, 8.733, 12.438], [-0.648, 5.16, 13.476], [4.592, 4.014, 13.505], [3.437, 6.946, 13.718], [2.746, 10.665, 13.756], [1.903, 4.541, 13.782], [-1.319, 9.865, 13.898], [4.02, 9.019, 14.193], [-1.636, 7.754, 14.332], [-0.359, 2.773, 14.785], [-4.345, 8.107, 14.905], [0.962, 6.945, 14.909], [0.432, 9.696, 15.031], [2.23, 2.063, 15.731], [2.621, 6.013, 15.838], [2.951, 8.669, 15.934], [-2.76, 7.299, 16.057], [3.779, 4.276, 16.046], [-1.595, 5.498, 16.068], [1.86, 11.285, 16.681], [1.037, 4.586, 16.518], [1.054, 9.085, 17.008], [0.333, 2.476, 16.866], [4.547, 6.649, 16.929], [-0.852, 7.923, 17.041], [1.702, 6.968, 17.63], [-3.665, 8.418, 17.654], [5.132, 4.584, 17.737], [-0.256, 5.837, 17.742], [-0.314, 10.375, 18.038], [-1.032, 3.668, 18.083], [1.585, 2.835, 18.64], [2.364, 9.393, 18.673], [3.282, 4.985, 18.802], [-2.144, 6.263, 18.804], [3.574, 7.633, 18.731], [-1.83, 9.081, 18.826], [0.484, 5.335, 19.682], [1.246, 11.963, 19.678], [5.306, 6.732, 19.711], [-0.082, 8.111, 19.693], [2.245, 4.389, 20.561], [-3.124, 5.716, 20.58], [2.549, 7.066, 20.484], [-2.879, 8.387, 20.492], [-1.899, 3.938, 20.832], [-1.162, 10.615, 20.785], [1.509, 9.713, 21.302], [0.712, 3.046, 21.332], [0.722, 7.479, 21.557], [-0.081, 0.864, 21.644], [4.098, 5.11, 21.775], [-1.306, 6.471, 21.701]]}}, {"contact_face": "(110)", "contact_strains_percent": [3.8, -5.4], "area_angstrom2": 73.7, "formula": "C72B19Pd57Si82", "electron_barrier_eV": 1.19, "hole_barrier_eV": 1.95, "interface_energy_J_per_m2": 1.18, "rough_electron_barrier_at_the_opposite_face_eV": 1.45, "k_mesh": [6, 2, 1], "largest_force_eV_per_angstrom": 0.062, "relaxation_settled": true, "thickest_mixed_layer_angstrom": 0.6, "contact_atoms": 76, "contact_atoms_over_3.6_angstrom_from_the_semiconductors": 50, "structure_from_the_learned_potential": {"lattice_angstrom": [[4.614, 2.664, 0.0], [-9.227, 10.655, 0.0], [1.143, -1.319, 35.758]], "species": ["Pd", "Pd", "Pd", "B", "B", "Pd", "Pd", "Pd", "B", "B", "Pd", "Pd", "Pd", "B", "Pd", "Pd", "Pd", "Si", "Pd", "Pd", "Pd", "Pd", "Si", "Si", "Si", "Si", "Si", "Si", "Si", "Si", "Si", "C", "C", "C", "C", "C", "C", "C", "C", "C", "Si", "Si", "Si", "Si", "Si", "Si", "Si", "Si", "Si", "C", "C", "C", "C", "C", "C", "C", "C", "C", "Si", "Si", "Si", "Si", "Si", "Si", "Si", "Si", "Si", "C", "C", "C", "C", "C", "C", "C", "C", "C", "Si", "Si", "Si", "Si", "Si", "Si", "Si", "Si", "Si", "C", "C", "C", "C", "C", "C", "C", "C", "C", "Si", "Si", "Si", "Si", "Si", "Si", "Si", "Si", "Si", "C", "C", "C", "C", "C", "C", "C", "C", "C", "Si", "Si", "Si", "Si", "Si", "Si", "Si", "Si", "Si", "C", "C", "C", "C", "C", "C", "C", "C", "C", "Si", "Si", "Si", "Si", "Si", "Si", "Si", "Si", "Si", "C", "C", "C", "C", "C", "C", "C", "C", "C", "Si", "Si", "Si", "Si", "Si", "Si", "Si", "Si", "Si", "C", "C", "C", "C", "C", "C", "C", "C", "C", "Si", "Si", "Si", "Si", "Si", "Si", "Si", "Si", "Si", "Pd", "Pd", "Pd", "Pd", "Pd", "Pd", "Pd", "Pd", "Pd", "Pd", "B", "B", "Pd", "B", "Pd", "Pd", "B", "Pd", "Pd", "Pd", "Pd", "B", "B", "Pd", "Pd", "Pd", "Pd", "Pd", "Pd", "B", "B", "Pd", "Pd", "Pd", "Pd", "B", "B", "Pd", "Pd", "Pd", "Pd", "Pd", "Pd", "B", "B", "Pd", "Pd", "Pd", "Pd", "B", "B", "Pd", "Pd", "Pd", "Pd"], "cartesian_positions_angstrom": [[-1.036, 1.043, -15.101], [-5.482, 6.61, -15.048], [-0.264, 4.967, -15.032], [0.057, 7.164, -14.918], [-4.841, 12.159, -15.004], [-5.392, 9.868, -15.039], [-7.633, 8.314, -14.533], [-2.254, 3.276, -14.245], [-2.78, 8.844, -14.156], [1.643, 3.792, -14.069], [-6.549, 12.108, -13.817], [-1.553, 7.091, -13.558], [-8.66, 10.591, -12.938], [-1.58, 4.962, -13.176], [0.297, 2.688, -12.785], [-4.293, 8.082, -12.79], [-3.57, 5.36, -12.827], [-6.517, 9.482, -12.864], [0.347, 5.37, -12.52], [-2.009, 9.606, -12.329], [-4.669, 10.756, -12.3], [2.716, 3.821, -12.248], [-9.186, 10.642, -10.53], [1.482, 2.675, -10.488], [-3.108, 5.343, -10.473], [-4.614, 7.978, -10.406], [-6.108, 10.625, -10.369], [-1.533, 2.67, -10.396], [-1.557, 8.058, -10.428], [-0.017, 5.348, -10.318], [-3.041, 10.603, -10.33], [1.561, 0.893, -9.855], [3.094, 3.524, -9.823], [-4.582, 11.56, -9.768], [-1.571, 6.249, -9.819], [-3.06, 3.574, -9.771], [-0.013, 3.558, -9.745], [-4.618, 6.213, -9.752], [-6.142, 8.873, -9.72], [-3.098, 8.854, -9.689], [1.539, 0.891, -7.918], [3.076, 3.544, -7.908], [-4.606, 11.552, -7.863], [-1.554, 6.233, -7.894], [-3.067, 3.565, -7.872], [-0.003, 3.553, -7.862], [-4.617, 6.215, -7.864], [-6.146, 8.88, -7.84], [-3.082, 8.872, -7.823], [-6.158, 12.432, -7.276], [-0.0, 1.768, -7.279], [-7.688, 9.782, -7.257], [1.547, 4.441, -7.273], [-0.006, 7.1, -7.261], [-1.536, 4.455, -7.258], [-4.615, 9.78, -7.232], [-6.152, 7.102, -7.231], [-3.083, 7.097, -7.232], [0.0, 1.773, -5.366], [-7.69, 9.776, -5.354], [-6.154, 12.434, -5.364], [-6.15, 7.104, -5.342], [-4.615, 9.773, -5.341], [-0.002, 7.102, -5.358], [-3.075, 7.1, -5.343], [1.543, 4.441, -5.364], [-1.538, 4.446, -5.356], [1.538, 0.894, -4.726], [-6.155, 8.884, -4.719], [-4.615, 11.551, -4.724], [-4.614, 6.212, -4.719], [-3.078, 8.879, -4.718], [-3.075, 3.551, -4.729], [-1.535, 6.216, -4.72], [3.077, 3.552, -4.73], [0.002, 3.551, -4.734], [1.538, 0.888, -2.832], [-6.152, 8.879, -2.832], [-4.614, 11.543, -2.832], [-4.614, 6.215, -2.832], [-3.076, 8.879, -2.832], [-3.076, 3.552, -2.832], [-1.538, 6.215, -2.832], [3.076, 3.552, -2.832], [0.0, 3.552, -2.832], [-6.152, 10.655, -2.209], [-4.614, 7.991, -2.209], [-3.076, 10.655, -2.209], [-3.076, 5.327, -2.209], [-1.538, 7.991, -2.209], [-1.538, 2.664, -2.209], [0.0, 5.327, -2.209], [0.0, 0.0, -2.209], [1.538, 2.664, -2.209], [-6.152, 10.655, -0.315], [-4.614, 7.991, -0.315], [-3.076, 10.655, -0.315], [-3.076, 5.327, -0.315], [-1.538, 7.991, -0.315], [-1.538, 2.664, -0.315], [0.0, 5.327, -0.315], [0.0, 0.0, -0.315], [1.538, 2.664, -0.315], [1.538, 0.888, 0.315], [-6.152, 8.879, 0.315], [-4.614, 11.543, 0.315], [-4.614, 6.215, 0.315], [-3.076, 8.879, 0.315], [-3.076, 3.552, 0.315], [-1.538, 6.215, 0.315], [3.076, 3.552, 0.315], [0.0, 3.552, 0.315], [1.538, 0.888, 2.203], [-6.152, 8.879, 2.203], [-4.614, 11.543, 2.203], [-4.614, 6.215, 2.203], [-3.076, 8.879, 2.203], [-3.076, 3.552, 2.203], [-1.538, 6.215, 2.203], [3.076, 3.552, 2.203], [0.0, 3.552, 2.203], [0.0, 1.776, 2.826], [-7.69, 9.767, 2.826], [-6.152, 12.431, 2.826], [-6.152, 7.103, 2.826], [-4.614, 9.767, 2.826], [0.0, 7.103, 2.826], [-3.076, 7.103, 2.826], [1.538, 4.44, 2.826], [-1.538, 4.44, 2.826], [0.005, 1.783, 4.729], [-7.684, 9.769, 4.721], [-6.15, 12.438, 4.716], [-6.156, 7.099, 4.718], [-4.622, 9.77, 4.715], [0.003, 7.096, 4.712], [-3.085, 7.098, 4.708], [1.54, 4.439, 4.723], [-1.538, 4.432, 4.715], [1.548, 0.89, 5.362], [-6.15, 8.873, 5.372], [-4.614, 11.552, 5.351], [-4.621, 6.204, 5.354], [-3.092, 8.876, 5.337], [-3.073, 3.543, 5.364], [-1.541, 6.21, 5.322], [3.081, 3.555, 5.363], [0.002, 3.563, 5.38], [-1.552, 6.212, 7.186], [-3.113, 8.86, 7.211], [-4.613, 11.557, 7.232], [3.091, 3.558, 7.251], [-7.672, 11.544, 7.248], [-4.628, 6.181, 7.242], [-3.068, 3.544, 7.26], [-6.145, 8.852, 7.272], [0.006, 3.584, 7.282], [-1.59, 7.982, 7.817], [-3.094, 10.638, 7.842], [-3.067, 5.307, 7.835], [1.557, 2.672, 7.875], [-6.129, 10.648, 7.876], [-1.524, 2.664, 7.893], [-9.21, 10.664, 7.89], [-4.615, 7.939, 7.893], [-0.015, 5.389, 7.902], [-1.938, 7.705, 9.646], [-3.291, 10.601, 9.703], [1.316, 2.484, 9.735], [-2.847, 5.489, 9.703], [-5.799, 10.568, 9.732], [-1.28, 2.51, 9.764], [0.032, 0.399, 9.76], [-0.222, 5.728, 9.796], [-4.438, 7.666, 9.797], [-6.154, 8.673, 10.992], [-0.202, 8.125, 11.026], [0.036, 3.883, 11.145], [-2.826, 3.594, 11.21], [2.765, 3.446, 11.343], [-7.274, 11.388, 11.334], [-4.448, 11.958, 11.284], [-3.065, 8.944, 11.414], [-2.456, 6.416, 12.325], [0.141, 1.814, 13.071], [-8.33, 10.355, 13.037], [-2.89, 4.591, 13.227], [-5.145, 7.229, 13.028], [1.736, 3.162, 13.238], [-5.451, 10.055, 13.208], [-0.706, 4.518, 13.575], [-1.919, 8.374, 13.231], [2.055, 5.218, 13.863], [-5.678, 12.713, 13.891], [-2.982, 11.081, 13.653], [-0.318, 7.166, 13.918], [-0.888, 3.324, 15.213], [-5.697, 8.694, 14.734], [-2.809, 5.619, 15.088], [-7.694, 10.859, 14.948], [-3.35, 8.43, 14.762], [1.196, 2.983, 15.293], [-5.49, 6.721, 15.673], [-0.945, 1.355, 15.961], [0.151, 7.38, 16.024], [-4.672, 12.6, 15.982], [-0.043, 5.229, 16.214], [-4.932, 10.436, 15.968], [-2.204, 3.603, 16.86], [-7.06, 8.752, 16.541], [1.813, 4.176, 17.03], [-2.76, 9.219, 16.66], [2.827, 1.713, 17.187], [-1.694, 7.203, 17.038], [-8.484, 10.754, 17.867], [-3.791, 5.575, 17.876], [0.318, 3.01, 17.998], [-4.363, 8.354, 17.708], [-1.652, 5.335, 18.151], [-6.357, 10.323, 17.863], [0.322, 5.71, 18.897], [-4.513, 10.865, 18.792], [2.86, 3.997, 18.861], [-1.889, 9.477, 18.567], [0.19, 1.668, 19.65], [-4.48, 6.974, 19.352], [-1.802, 4.099, 19.925], [-6.704, 9.32, 19.738], [-2.252, 6.889, 19.772], [2.231, 1.394, 19.957]]}, "structure_relaxed_in_r2scan": {"lattice_angstrom": [[4.614, 2.664, 0.0], [-9.227, 10.655, 0.0], [1.155, -1.362, 35.76]], "species": ["Pd", "Pd", "Pd", "B", "B", "Pd", "Pd", "Pd", "B", "B", "Pd", "Pd", "Pd", "B", "Pd", "Pd", "Pd", "Si", "Pd", "Pd", "Pd", "Pd", "Si", "Si", "Si", "Si", "Si", "Si", "Si", "Si", "Si", "C", "C", "C", "C", "C", "C", "C", "C", "C", "Si", "Si", "Si", "Si", "Si", "Si", "Si", "Si", "Si", "C", "C", "C", "C", "C", "C", "C", "C", "C", "Si", "Si", "Si", "Si", "Si", "Si", "Si", "Si", "Si", "C", "C", "C", "C", "C", "C", "C", "C", "C", "Si", "Si", "Si", "Si", "Si", "Si", "Si", "Si", "Si", "C", "C", "C", "C", "C", "C", "C", "C", "C", "Si", "Si", "Si", "Si", "Si", "Si", "Si", "Si", "Si", "C", "C", "C", "C", "C", "C", "C", "C", "C", "Si", "Si", "Si", "Si", "Si", "Si", "Si", "Si", "Si", "C", "C", "C", "C", "C", "C", "C", "C", "C", "Si", "Si", "Si", "Si", "Si", "Si", "Si", "Si", "Si", "C", "C", "C", "C", "C", "C", "C", "C", "C", "Si", "Si", "Si", "Si", "Si", "Si", "Si", "Si", "Si", "C", "C", "C", "C", "C", "C", "C", "C", "C", "Si", "Si", "Si", "Si", "Si", "Si", "Si", "Si", "Si", "Pd", "Pd", "Pd", "Pd", "Pd", "Pd", "Pd", "Pd", "Pd", "Pd", "B", "B", "Pd", "B", "Pd", "Pd", "B", "Pd", "Pd", "Pd", "Pd", "B", "B", "Pd", "Pd", "Pd", "Pd", "Pd", "Pd", "B", "B", "Pd", "Pd", "Pd", "Pd", "B", "B", "Pd", "Pd", "Pd", "Pd", "Pd", "Pd", "B", "B", "Pd", "Pd", "Pd", "Pd", "B", "B", "Pd", "Pd", "Pd", "Pd"], "cartesian_positions_angstrom": [[-0.976, 1.085, -15.134], [-5.516, 6.603, -15.026], [-0.309, 5.125, -15.03], [-0.054, 7.262, -14.907], [-4.799, 12.211, -15.035], [-5.392, 9.917, -15.014], [-7.626, 8.372, -14.521], [-2.134, 3.273, -14.187], [-2.75, 8.853, -14.105], [1.799, 3.712, -14.019], [-6.528, 12.166, -13.851], [-1.483, 7.168, -13.319], [-8.635, 10.623, -12.988], [-1.496, 5.002, -13.141], [0.338, 2.708, -12.776], [-4.258, 8.12, -12.852], [-3.49, 5.396, -12.848], [-6.504, 9.536, -12.827], [0.449, 5.375, -12.519], [-1.998, 9.708, -12.326], [-4.666, 10.819, -12.295], [2.769, 3.812, -12.191], [-9.185, 10.637, -10.522], [1.465, 2.662, -10.479], [-3.116, 5.338, -10.477], [-4.634, 7.963, -10.446], [-6.13, 10.612, -10.37], [-1.544, 2.673, -10.363], [-1.57, 8.031, -10.46], [-0.02, 5.329, -10.324], [-3.059, 10.59, -10.318], [1.55, 0.888, -9.829], [3.085, 3.517, -9.816], [-4.598, 11.552, -9.763], [-1.573, 6.229, -9.814], [-3.075, 3.568, -9.766], [-0.023, 3.551, -9.724], [-4.632, 6.196, -9.766], [-6.153, 8.862, -9.713], [-3.112, 8.831, -9.7], [1.538, 0.884, -7.909], [3.074, 3.537, -7.903], [-4.608, 11.544, -7.865], [-1.559, 6.22, -7.896], [-3.077, 3.558, -7.87], [-0.009, 3.544, -7.851], [-4.623, 6.202, -7.88], [-6.15, 8.869, -7.844], [-3.088, 8.856, -7.838], [-6.157, 12.426, -7.265], [-0.004, 1.761, -7.265], [-7.69, 9.772, -7.247], [1.543, 4.434, -7.263], [-0.013, 7.091, -7.254], [-1.543, 4.444, -7.247], [-4.617, 9.77, -7.231], [-6.156, 7.09, -7.233], [-3.088, 7.084, -7.232], [-0.002, 1.768, -5.362], [-7.691, 9.769, -5.352], [-6.156, 12.429, -5.36], [-6.152, 7.096, -5.346], [-4.616, 9.768, -5.344], [-0.007, 7.097, -5.356], [-3.08, 7.093, -5.346], [1.54, 4.436, -5.36], [-1.542, 4.441, -5.353], [1.536, 0.888, -4.723], [-6.155, 8.876, -4.718], [-4.617, 11.545, -4.72], [-4.617, 6.208, -4.715], [-3.079, 8.874, -4.716], [-3.078, 3.548, -4.724], [-1.54, 6.212, -4.716], [3.075, 3.548, -4.725], [-0.001, 3.548, -4.729], [1.538, 0.888, -2.832], [-6.152, 8.879, -2.832], [-4.614, 11.543, -2.832], [-4.614, 6.215, -2.832], [-3.076, 8.879, -2.832], [-3.076, 3.552, -2.832], [-1.538, 6.215, -2.832], [3.076, 3.552, -2.832], [0.0, 3.552, -2.832], [-6.152, 10.655, -2.209], [-4.614, 7.991, -2.209], [-3.076, 10.655, -2.209], [-3.076, 5.327, -2.209], [-1.538, 7.991, -2.209], [-1.538, 2.664, -2.209], [0.0, 5.327, -2.209], [0.0, 0.0, -2.209], [1.538, 2.664, -2.209], [-6.152, 10.655, -0.315], [-4.614, 7.991, -0.315], [-3.076, 10.655, -0.315], [-3.076, 5.327, -0.315], [-1.538, 7.991, -0.315], [-1.538, 2.664, -0.315], [0.0, 5.327, -0.315], [0.0, 0.0, -0.315], [1.538, 2.664, -0.315], [1.538, 0.888, 0.315], [-6.152, 8.879, 0.315], [-4.614, 11.543, 0.315], [-4.614, 6.215, 0.315], [-3.076, 8.879, 0.315], [-3.076, 3.552, 0.315], [-1.538, 6.215, 0.315], [3.076, 3.552, 0.315], [0.0, 3.552, 0.315], [1.538, 0.888, 2.203], [-6.152, 8.879, 2.203], [-4.614, 11.543, 2.203], [-4.614, 6.215, 2.203], [-3.076, 8.879, 2.203], [-3.076, 3.552, 2.203], [-1.538, 6.215, 2.203], [3.076, 3.552, 2.203], [0.0, 3.552, 2.203], [0.0, 1.776, 2.826], [-7.69, 9.767, 2.826], [-6.152, 12.431, 2.826], [-6.152, 7.103, 2.826], [-4.614, 9.767, 2.826], [0.0, 7.103, 2.826], [-3.076, 7.103, 2.826], [1.538, 4.44, 2.826], [-1.538, 4.44, 2.826], [0.003, 1.78, 4.729], [-7.684, 9.767, 4.724], [-6.149, 12.435, 4.719], [-6.156, 7.1, 4.72], [-4.621, 9.768, 4.718], [0.003, 7.096, 4.712], [-3.086, 7.098, 4.71], [1.538, 4.44, 4.722], [-1.54, 4.431, 4.715], [1.545, 0.888, 5.358], [-6.15, 8.873, 5.371], [-4.613, 11.55, 5.349], [-4.622, 6.203, 5.346], [-3.09, 8.876, 5.335], [-3.074, 3.543, 5.358], [-1.541, 6.209, 5.317], [3.078, 3.553, 5.356], [-0.0, 3.561, 5.37], [-1.553, 6.209, 7.181], [-3.106, 8.856, 7.211], [-4.61, 11.557, 7.233], [3.085, 3.558, 7.245], [-7.678, 11.545, 7.248], [-4.629, 6.183, 7.234], [-3.072, 3.544, 7.255], [-6.138, 8.851, 7.275], [0.001, 3.577, 7.27], [-1.585, 7.976, 7.81], [-3.093, 10.635, 7.844], [-3.072, 5.308, 7.823], [1.549, 2.673, 7.87], [-6.125, 10.65, 7.868], [-1.53, 2.662, 7.88], [-9.218, 10.666, 7.884], [-4.608, 7.936, 7.888], [-0.015, 5.378, 7.894], [-1.895, 7.662, 9.639], [-3.235, 10.616, 9.703], [1.282, 2.511, 9.729], [-2.912, 5.518, 9.696], [-5.838, 10.6, 9.723], [-1.276, 2.519, 9.751], [0.004, 0.393, 9.756], [-0.166, 5.72, 9.784], [-4.436, 7.684, 9.798], [-6.134, 8.716, 10.996], [-0.222, 8.18, 11.071], [0.013, 3.899, 11.155], [-2.826, 3.648, 11.204], [2.767, 3.465, 11.353], [-7.321, 11.415, 11.279], [-4.442, 11.922, 11.272], [-3.04, 8.932, 11.382], [-2.504, 6.427, 12.398], [0.188, 1.828, 13.076], [-8.234, 10.337, 13.041], [-2.846, 4.58, 13.27], [-5.188, 7.301, 13.074], [1.818, 3.134, 13.273], [-5.629, 10.121, 13.238], [-0.668, 4.554, 13.596], [-1.925, 8.402, 13.231], [2.122, 5.213, 13.858], [-5.59, 12.743, 13.938], [-3.071, 11.031, 13.723], [-0.318, 7.211, 13.904], [-0.891, 3.384, 15.256], [-5.678, 8.681, 14.708], [-2.786, 5.538, 15.14], [-7.68, 10.888, 14.978], [-3.314, 8.335, 14.806], [1.227, 2.982, 15.308], [-5.487, 6.714, 15.719], [-0.905, 1.382, 15.962], [0.092, 7.403, 16.01], [-4.594, 12.558, 16.029], [0.022, 5.253, 16.202], [-4.954, 10.368, 15.968], [-2.144, 3.612, 16.971], [-7.11, 8.735, 16.549], [1.853, 4.177, 17.027], [-2.786, 9.228, 16.688], [2.903, 1.726, 17.2], [-1.724, 7.178, 17.066], [-8.428, 10.815, 17.866], [-3.848, 5.594, 17.891], [0.368, 3.015, 18.004], [-4.392, 8.371, 17.767], [-1.734, 5.371, 18.246], [-6.309, 10.304, 17.83], [0.243, 5.722, 18.891], [-4.476, 10.92, 18.785], [2.885, 4.021, 18.882], [-1.917, 9.45, 18.593], [0.204, 1.709, 19.678], [-4.506, 6.982, 19.393], [-1.84, 4.014, 19.925], [-6.647, 9.353, 19.711], [-2.292, 6.847, 19.833], [2.246, 1.478, 19.976]]}}], "notes_on_the_results": {"notes": ["the search could add or remove atoms at the chemical potentials given, as if from a reservoir, and the interface energy includes what that gained; had the two crystals been their only source, with pure elements left over, the same cells would give 1.79 J/m², or less if those elements reacted in turn"]}, "run_times": ["structure search with the learned potential PET-MAD, 2 runs (230 to 246 atoms): 1,444 to 1,477 s each on 16 vCPUs (AMD EPYC).", "r²SCAN relaxation in our DFT code, 2 runs (230 to 246 atoms): 250 to 434 s each on 16 vCPUs (AMD EPYC).", "r²SCAN single point in our DFT code (246 atoms): 1,587 s on 16 vCPUs (AMD EPYC).", "r²SCAN single point in our DFT code (230 atoms): 289 s on 16 vCPUs (Intel Xeon)."]}